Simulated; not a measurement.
{"formula": "Cs6CdO4", "space_group": "P6_3mc", "property": "Bader charges", "method": {"name": "r²SCAN+rVV10, with Bader's analysis of the density", "program": "our DFT code", "known_error": "In our tests on over 100 crystals, our DFT code's and VASP's mean charges of an element differed by 0.01 e in the median, and by about 0.3 e at most, in perchlorates, where our DFT code's match a calculation with all the electrons."}, "notes": ["A Bader charge is not an oxidation state: in a salt it's usually smaller, and in an alloy it also counts how the atoms share the space.", "Our own script averages the atoms' charges, and gives any maximum of the density on a bond between two like atoms of a non-metal or metalloid to those atoms.", "The remaining notes are on the crystal's structure and ground state.", "The gap of an oxide of Zn, Cd, In or tetravalent Sn in r²SCAN+rVV10 is often half the real one."], "structure": {"cell": {"a": 9.587, "c": 7.066}, "sites": [["Cs", "6c", 0.139, 0.861, 0], ["Cs", "6c", 0.4601, 0.5399, 0.3397], ["Cd", "2b", "1/3", "2/3", 0.7392], ["O", "2b", "1/3", "2/3", 0.0492], ["O", "6c", 0.2026, 0.7974, 0.6346]], "relaxed_in": "r²SCAN+rVV10", "starting_structure": "a calculated one from the Alexandria database"}, "values": {"mean_charges_e": {"Cs": 0.75, "Cd": 1.02, "O": -1.38}, "mean_basin_volumes_Å3": {"Cs": 32.1, "Cd": 16.9, "O": 17.8}}, "ground_state": {"method": "r²SCAN+rVV10", "program": "our DFT code", "energy_above_hull_meV_per_atom": 2, "magnetic_order": "none"}, "run_times": {"this_property": ["Our DFT code, r²SCAN+rVV10 single point with Bader charges (22 atoms, 96 k-points): 25 s on 16 vCPUs (Intel Xeon)."]}}